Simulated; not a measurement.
{"formula": "MgMnSiO5", "space_group": "P-1", "property": "electronic permittivity and Born charges", "method": {"name": "HSE06 perturbation theory, with the ions held, on the structure from r²SCAN+U (U = 1.7 eV on Mn), in its magnetic order", "program": "dft", "known_error": "In our tests of HSE06 on 15 magnetic insulators, beside four in which it gave no value or didn't finish, the electronic permittivity was typically 6% from the measured one, and no crystal's mean error was much over 10%, except in two compounds of Eu, whose values were 20 and 51% too high."}, "notes": ["The indices and the reflectance, at normal incidence, hold well below the gap and above the vibrations, and the polarisability is by Clausius and Mossotti's relation. A single permittivity is a mean over directions, and the single index and the reflectance follow from the mean electronic permittivity. The principal indices are listed lowest first, and the birefringence is their spread.", "Tensors have x along a and y in the plane of a and b, and a Born tensor is that of the atom at its site's listed position, with a row for each direction of the field. An element's sites are numbered in the structure's order.", "The structure's stability wasn't tested in HSE06.", "The remaining notes are on the crystal's structure and ground state.", "In our tests on oxides, the gap in r²SCAN with a U missed measured ones by 0.5 eV on average, and was about as often too wide as too narrow.", "r²SCAN+U can choose the wrong magnetic order, or give one to a crystal that really has none."], "values": {"electronic_permittivity": 4.48, "refractive_index": 2.12, "principal_refractive_indices": [2.02, 2.058, 2.266], "birefringence": 0.246, "reflectance_below_the_gap": 0.128, "electronic_polarisability_Å3_per_formula_unit": 10.1, "electronic_permittivity_tensor": [[4.25, 0, -0.14], [0, 4.14, -0.23], [-0.14, -0.23, 5.06]], "born_charges_e": [{"site": "Mg", "mean": 2.26, "tensor": [[2.48, 0.07, -0.06], [0.12, 2.27, 0.1], [0.13, 0.2, 2.04]]}, {"site": "Mn1", "mean": 4.87, "tensor": [[4.31, 0.44, -0.67], [-0.03, 3.97, -0.97], [1.0, -1.31, 6.34]]}, {"site": "Mn2", "mean": 4.81, "tensor": [[3.84, -0.17, -0.67], [0.57, 4.32, -0.67], [-1.45, 0.01, 6.27]]}, {"site": "Si", "mean": 3.82, "tensor": [[3.79, -0.41, 1.03], [-0.77, 3.87, 0.69], [-0.59, -0.18, 3.8]]}, {"site": "O1", "mean": -2.0, "tensor": [[-2.3, 0.37, 0.56], [0.33, -1.89, -0.52], [0.67, -0.46, -1.81]]}, {"site": "O2", "mean": -2.62, "tensor": [[-1.57, -0.09, 0.79], [-0.09, -1.59, 1.44], [0.78, 1.43, -4.69]]}, {"site": "O3", "mean": -2.11, "tensor": [[-1.54, -0.13, -0.21], [0.06, -3.04, -1.07], [0.06, -0.91, -1.75]]}, {"site": "O4", "mean": -2.05, "tensor": [[-2.05, 0.71, -0.51], [0.65, -2.16, 0.63], [-0.36, 0.73, -1.96]]}, {"site": "O5", "mean": -2.14, "tensor": [[-2.89, -0.65, -0.93], [-0.58, -1.61, -0.45], [-0.47, -0.16, -1.93]]}]}, "structure": {"cell": {"a": 5.048, "b": 5.312, "c": 6.763, "alpha": 105.61, "beta": 101.21, "gamma": 108.28}, "sites": [["Mg", "2i", 0.3508, 0.7117, 0.2702], ["Mn", "1a", 0, 0, 0], ["Mn", "1b", 0, 0, 0.5], ["Si", "2i", 0.3086, 0.6789, 0.757], ["O", "2i", 0.025, 0.6493, 0.8448], ["O", "2i", 0.1036, 0.9348, 0.2507], ["O", "2i", 0.2979, 0.3715, 0.6154], ["O", "2i", 0.3019, 0.8677, 0.5982], ["O", "2i", 0.4007, 0.2081, 0.0375]], "relaxed_in": "r²SCAN+U (U = 1.7 eV on Mn)", "starting_structure": "a calculated one from the Alexandria database"}, "ground_state": {"method": "r²SCAN+U", "program": "dft", "energy_above_hull_meV_per_atom": 62, "magnetic_order": "antiferromagnetic"}, "run_times": {"this_property": ["HSE06 single point (32 atoms, 18 k-points, spin-polarised): 24 s on 16 vCPUs (AMD EPYC).", "HSE06 DFPT permittivity and Born charges with their ground state (32 atoms, 18 k-points, further k-points of its own for the field's response, spin-polarised): 16 min on 32 vCPUs (Intel Xeon).", "Together these used 8.9 vCPU-hours."]}}